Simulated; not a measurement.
{"fragment": "F", "formula": "F", "covered_by": "C*, 13 in the cell, or 9.3 a nm²", "face": "Al₃Ta(110)", "about": "Part of a network of reactions for the thermal atomic layer deposition of Al3Ta on itself. The slab was cut from the crystal at rev-vdW-DF2's lattice (a = 3.846, c = 8.550 Å), and is 8.1 Å thick, with its lowest 57% of atoms held and Al outermost. In rev-vdW-DF2 it had the lowest surface energy of 23 endings of 9 low-index faces that aren't polar, each in its smallest cell, at chemical potentials midway between those of the film's equilibria with its two neighbouring solids. In rev-vdW-DF2's tests of this slab with Cl, CO and an adatom, a finer k-mesh than the energies' moved an energy of adsorption by up to 0.01 eV (0.7%), a wider cell (where the site was the same) by 0.01 eV (0.6%), and more held layers by 0.04 eV (2.3%), where the percentages are of those energies' mean size.", "method": "Plane-wave PAW DFT in our DFT code. rev-vdW-DF2 made the structures and vibrations, from starts that learned potentials proposed, and r²SCAN+rVV10, optB88-vdW and RPBE are single points on those structures. optB88-vdW is close kin to rev-vdW-DF2, so their agreement shows little. RPBE has no dispersion, so it binds large fragments too weakly, to the slab and to each other. A star marks what is adsorbed. Energies are electronic, with no zero-point energy unless they say so. PET-MAD ran with D3 dispersion. The slab is Al66Ta18, with its lowest 48 atoms held, in a cell of 1.40 nm² by 22.5 Å, with a dipole correction. Its k-mesh is 2×2 shifted for structures and 3×3 for energies, which are extrapolated from a Gaussian smearing of 0.2 eV. Each energy had a search for lower electronic states. rev-vdW-DF2's also tested for a magnet, and the other methods have spin only where it found one. In a bond or a structure the slab's atoms are marked (s) and the layer's (l), and z is from the slab's highest atom under the layer alone. Atoms count as bonded within 1.22 times the sum of their covalent radii plus 0.1 Å, and hollows of different stacking aren't told apart. Wavenumbers are with the slab held still, so by the reduced mass the stretch of a bond to one of its atoms is too low, by up to about half where that atom is much the lighter. The layer is held still too, so the stretch of a heavy atom's bond to one of its light atoms can be several times too low. The layer's copies are spectators, and whatever the equation names is added to them. Every structure has that same count, which stay whole on the slab but are arranged anew, and its energy is taken against the layer alone, as its own search arranged it, which needn't be the lowest way. What is added can squeeze the spectators into the rest of a small cell, which can cost more than on a wide face at this coverage. Only a metal atom that is added, bare or in a complex, may bond to spectators, and not if one of its ligands is their like. Any other bond to one counts as another species, and so as another step. Whether such a layer would form, or last at a process's temperature, isn't tested here.", "the_layer_alone_in_rev-vdW-DF2": {"copies_by_their_bonds": {"C to 4 Al and 1 Ta": 7, "C to 3 Al and 1 Ta": 4, "C to 5 Al and 2 Ta": 1, "C to 4 Al and 2 Ta": 1}, "copies_under_a_slab_atom": 6, "it_rebuilds_the_face": "It moves atoms of the slab by up to about 1.7 Å."}, "known_errors": ["Against 9 binding energies of H, O and small molecules on Ru, Rh and Ir, derived from measurements, the mean absolute error was 0.33 eV (29% of the mean size) in rev-vdW-DF2, 0.49 (43%) in r²SCAN+rVV10, 0.33 (29%) in optB88-vdW and 0.29 (25%) in RPBE. In rev-vdW-DF2, all of them were too strong. RPBE's error is mostly that of NH₃ and two alkanes, which it binds too weakly or not at all. In rev-vdW-DF2, 7 differences between them of over 0.2 eV (0.61 on average) were 25% off, and 100% had the right sign. So rev-vdW-DF2 missed our pass mark (0.2 eV and 25%, with differences under 50% off and 85% right in sign). Trends between faces are barely tested. No measured case had a halogen, a precursor or a large ligand, or was on Mo or a compound.", "That check is of clean faces. Among spectators only two values were checked, water's binding among O on Ru and CO's barrier to burning among O on Rh (with 0.44 of a layer, against the measured 0.5), and the mean absolute error was 0.18 eV (20% of the mean size) in rev-vdW-DF2, 0.33 (37%) in r²SCAN+rVV10, 0.18 (21%) in optB88-vdW and 0.27 (30%) in RPBE. These are too few for a pass.", "A lower arrangement may exist. A fragment that is no step's reactant has seldom had such a start.", "Of 161 random states and tops on covered faces, a search twice as long from another seed found one lower by over 0.1 eV for 29 (18%), by 1.12 eV at most, and only a higher one for 25. It found one for 1 of the 2 that had none.", "In 14 random cases with no spin in the narrower cells, VASP's r²SCAN+rVV10 gave the saddles' heights over their two ends within 0.008 eV of this program's on average (1.0% of their mean size), and 0.04 eV at worst."], "search": "The learned potential PET-MAD relaxed 124 starts, and then 96 changes to the lowest. Some were set aside, as two spectators came within bonding distance (55 starts); one of the slab's atoms left its site (7 starts). Another learned potential relaxed the lowest again. DFT relaxed 5 of the proposed structures.", "reaction": "F(g) → F*", "its_energy_eV": {"covered": {"rev-vdW-DF2": -6.8, "r²SCAN+rVV10": -6.88, "optB88-vdW": -6.82, "RPBE": -6.36, "range": "0.52 eV, 8% of their mean size (0.08 eV without RPBE)", "signs": "agree"}, "clean": {"rev-vdW-DF2": -5.58, "r²SCAN+rVV10": -5.42, "optB88-vdW": -5.59, "RPBE": -5.12}}, "rise_from_the_clean_face_eV": {"rev-vdW-DF2": -1.22, "r²SCAN+rVV10": -1.46, "optB88-vdW": -1.23, "RPBE": -1.24, "range": "0.24 eV, 19% of their mean size (0.24 eV without RPBE)", "signs": "agree"}, "in_rev-vdW-DF2": {"bonded": "F to 2 Al", "bonded_on_the_clean_face": "F to 2 Al", "bonds_to_the_slab_Å": {"F1–Al(s)": [1.86, 1.93]}, "bader_charge_e": "not given, as its basins were doubtful", "work_function_eV": {"the_layer_alone": 4.37, "with_it": 4.27}, "wavenumbers_cm-1": "164 260 406", "to_the_nearest_spectators_Å": ["F1–C(l) 2.65", "F1–C(l) 3.41", "F1–C(l) 3.42"], "structure_Å": "F1 0.00 0.00 0.54; Al(s) 1.39 0.15 -0.80; Al(s) -1.47 0.04 -0.60; C(l) -0.14 0.41 -2.08; C(l) 2.72 -1.35 -1.02; C(l) -2.76 1.54 -0.76"}, "notes_on_the_results": {"doubts": ["F*, with the layer, moves an atom of the slab by about 2.06 Å, so it doesn't simply lie on the face as that was cut."]}, "run_times": ["a search for a fragment's layers with the learned potential PET-MAD (102 atoms): 2,537 s on 16 vCPUs (AMD EPYC).", "anneals by molecular dynamics, and relaxations with a learned potential, and not DFT (97 atoms): 112 s on one shared H100.", "relaxations with a learned potential, and not DFT, 2 runs (97 to 98 atoms): 2 s each on one shared H100.", "rev-vdW-DF2 relaxation of a slab in our DFT code, 10 runs (97 to 98 atoms): 67 to 288 s each on 16 vCPUs (AMD EPYC, Intel Xeon).", "rev-vdW-DF2 single point on a slab in our DFT code, with a search for lower electronic states, 5 runs (97 to 98 atoms): 18 to 304 s each on 16 vCPUs (AMD EPYC).", "a search for a fragment's poses with the learned potential PET-MAD (85 atoms): 61 s on 16 vCPUs (AMD EPYC).", "a search for a fragment's poses among spectators with the learned potential PET-MAD (98 atoms): 1,157 s on 16 vCPUs (Intel Xeon).", "r²SCAN+rVV10 single point on a slab in our DFT code, with a search for lower electronic states, 3 runs (97 to 98 atoms): 122 to 156 s each on 16 vCPUs (AMD EPYC).", "optB88-vdW single point on a slab in our DFT code, with a search for lower electronic states, 3 runs (97 to 98 atoms): 55 to 84 s each on 16 vCPUs (AMD EPYC).", "RPBE single point on a slab in our DFT code, with a search for lower electronic states, 3 runs (97 to 98 atoms): 47 to 52 s each on 16 vCPUs (AMD EPYC, Intel Xeon).", "rev-vdW-DF2 force constants of an adsorbate by finite differences in our DFT code (98 atoms): 156 s on 16 vCPUs (Intel Xeon)."]}